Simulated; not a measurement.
{"formula": "Cs2NbCl4F2", "space_group": "I4/mmm", "property": "magnetic ground state among collinear orders", "method": {"name": "r²SCAN+rVV10", "program": "dft", "known_error": "On insulators without a U in our tests, it told rightly whether a magnet has a net moment or is an antiferromagnet in 124 of 135, missed measured ordered moments by 0.4 μB on average, and gave an order to 9 of 22 that really have none. Its competing phases and elements may have used any of our builds. Put on one zero, their energies agreed within 0.13 meV per atom in nine of ten, but about one magnetic run in fifty ended in another state."}, "notes": ["The moments are spins alone, and a site's is that within a sphere whose radius is about 0.4 of its atom's shortest bond. That holds only a third to three quarters of a 4d or 5d ion's spin.", "Without a U, the gap in r²SCAN+rVV10 of a compound with moments on an open d shell can be several times too narrow."], "caution": "Some of these results are doubtful; see the notes after them.", "structure": {"cell": {"a": 7.246, "c": 9.728}, "sites": [["Cs", "4d", 0, 0.5, 0.25], ["Nb", "2a", 0, 0, 0], ["Cl", "8h", 0.2401, 0.2401, 0], ["F", "4e", 0, 0, 0.1961]], "relaxed_in": "r²SCAN+rVV10", "starting_structure": "a calculated one from the Alexandria database"}, "values": {"magnetic_order": "antiferromagnetic", "kind_of_order_is_decided_in_this_method": true, "net_moment_μB_per_formula_unit": 0.0, "site_moments_μB": {"Nb": [0.41, -0.41]}, "list_of_orders": [{"order": "the ground state's order (spins opposed in half of the Nb–Nb pairs at 7.06 Å and all at 7.25 Å)", "energy_meV_per_magnetic_atom": -3.8}, {"order": "spins opposed in half of the Nb–Nb pairs at 7.06 Å and half at 7.25 Å", "energy_meV_per_magnetic_atom": -1.9}, {"order": "spins opposed in all of the Nb–Nb pairs at 7.06 Å and none at 7.25 Å", "energy_meV_per_magnetic_atom": -0.1}, {"order": "parallel spins", "energy_meV_per_magnetic_atom": 0}]}, "ground_state": {"method": "r²SCAN+rVV10", "program": "dft", "energy_above_hull_meV_per_atom": 0}, "notes_on_the_results": {"notes": ["By their coarse meshes of k-points, the list's energies can be several meV off.", "Spins are opposed in half of the Nb–Nb pairs at 7.06 Å and in all at 7.25 Å. The spins form alternating (110) layers, 5.1 Å apart. With its spins parallel, the net moment is 1.00 μB per formula unit, which counts the spin outside the spheres too.", "This is the lowest state found from five collinear starts. The list's distances and energies, per Nb, are from rougher runs with fewer k-points, on the structure relaxed from parallel spins. With the full k-points, and relaxed only where that promised a gain, this state lies 3.8 meV per Nb below parallel spins. Relaxing this order promised next to no gain, so its structure is the one to which the parallel start relaxed. The list leaves out the state without moments, which lies at +417."]}}